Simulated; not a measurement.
{"formula": "SrY2Si3O10", "space_group": "P-1", "property": "point defect", "of": {"defect": "O vacancy", "site": ["O", "2i", 0.0329, 0.7088, 0.0371]}, "method": {"name": "HSE06 supercell at one k-point, with the atoms held where r²SCAN left them after a search in PBEsol, and corrected for its size", "program": "VASP 6.6.1, with our DFT code for the band gap and the permittivities, and pydefect 0.10.1 for the correction", "known_error": "Seven anion vacancies' levels were 0.5 eV from measured ones on average."}, "notes": ["Only the nearest neighbours are listed, so longer bonds may be left out.", "The remaining notes are on the crystal's structure and ground state.", "The gap in r²SCAN is typically 20 to 30% too narrow, by our tests."], "caution": "Some of these results are doubtful; see the notes after them.", "values": {"host_band_gap_eV": 6.82, "stable_charges": null, "transition_levels": [{"charges": "+2/0", "above_valence_band_eV": 3.31, "below_conduction_band_eV": 3.51}, {"charges": "0/-1", "above_valence_band_eV": 6.57, "below_conduction_band_eV": 0.24}]}, "structure": {"cell": {"a": 6.763, "b": 6.901, "c": 9.281, "alpha": 72.31, "beta": 86.39, "gamma": 88.05}, "sites": [["Sr", "2i", 0.0977, 0.4057, 0.3179], ["Y", "2i", 0.3406, 0.237, 0.6903], ["Y", "2i", 0.3609, 0.7458, 0.9927], ["Si", "2i", 0.1651, 0.8583, 0.3319], ["Si", "2i", 0.1726, 0.2272, 0.0412], ["Si", "2i", 0.3791, 0.755, 0.6273], ["O", "2i", 0.0303, 0.2781, 0.618], ["O", "2i", 0.0329, 0.7088, 0.0371], ["O", "2i", 0.1153, 0.0855, 0.2195], ["O", "2i", 0.2397, 0.8859, 0.4883], ["O", "2i", 0.2698, 0.5445, 0.7169], ["O", "2i", 0.3184, 0.3994, 0.0656], ["O", "2i", 0.3226, 0.1029, 0.9546], ["O", "2i", 0.3308, 0.7427, 0.2506], ["O", "2i", 0.3862, 0.8945, 0.7404], ["O", "2i", 0.4116, 0.2929, 0.4482]], "relaxed_in": "r²SCAN", "starting_structure": "a measured one from the Crystallography Open Database"}, "ground_state": {"method": "r²SCAN", "program": "our DFT code", "energy_above_hull_meV_per_atom": 0, "magnetic_order": "none"}, "notes_on_the_results": {"notes": ["Charges from +2 to −4 were calculated, in a supercell of 64 atoms whose images lie 9.5 Å apart. There, at one mean-value k-point, away from Γ, VASP relaxed 17 defect structures with PBEsol, and then, with r²SCAN, the best at each charge that the defect held. A relaxation stops, often at its first step in the second functional, once it is predicted to gain under 4 meV more in the first or 8 meV in the second, and that gain is counted. One that runs out of steps may have up to 50 meV left. The size correction (after Kumagai and Oba) uses a static permittivity of 8.7 to 11.2 by axis. Of three sites it is on the one that is lowest at a charge of +2, by 0.67 and 1.26 eV in PBEsol. Its other charges were started only there, and on another site its levels may differ. Of the ten sites that O has, only three were calculated.", "VASP then ran HSE06 on seven of the defect's structures and on the perfect cell, with the atoms held. Those are the states that were stable in r²SCAN or might become so, and the hybrid hasn't tested any other charge. The valence-band top is the perfect cell's highest level, moved by r²SCAN's step from its k-point to the true top, and the gap of 6.8 eV is HSE06's by our DFT code.", "The study in r²SCAN has these doubts. The closed shell at a charge of −2 came out unstable beside a stable open one, from whose structure it wasn't started. So a lower form or spin of it may have been missed, and its energy and levels aren't settled. A charge more negative than −2 would be unusual for this defect, and isn't counted. Whether a charge more negative than −2 is stable isn't known, since that turns on an energy that this method can't give. The hybrid ran only on its structures, so a level beside a charge of −2 and −4 isn't settled here either.", "As the Fermi level rises through the gap, the defect's charge seems to go from +2 to 0, then −1, then −4. (+2/0) lies 3.31 eV above the valence-band top and 3.51 eV below the conduction-band bottom. It takes more than one electron at once, but there the charge +1 lies 0.09 eV higher, so near that a negative U isn't shown. (0/−1) lies 6.57 eV above the valence-band top and 0.24 eV below the conduction-band bottom. (−1/−4) isn't settled, and came out 6.63 eV above the valence-band top and 0.18 eV below the conduction-band bottom. It takes more than one electron at once (negative U), and there the charge −2 lies 0.22 eV higher and −3 lies 0.10 eV higher.", "Counting from the valence-band top, the study from r²SCAN's energies, in the same gap, has (+2/0) at 3.26 eV; (0/−1) at 6.49 eV; (−1/−4) at 6.60 eV. Not all of that study's levels are settled.", "At a charge of +2, one Si atom nearby moves 1.4 Å away from the site, and then has 4 O at 1.58 to 1.79 Å. At a charge of 0, its nearest Si (at first 1.59 Å away) moves about 0.2 Å inwards. At a charge of −1, with one unpaired electron and 60% of the atoms' spin on one Y, its nearest Si (at first 1.59 Å away) moves about 0.2 Å inwards. At a charge of −4, one O atom nearby moves 1.4 Å away from the site, and then has 1 Si at 1.55 Å and 1 Sr at 2.32 Å, while 3 other O atoms move 0.8 to 1.3 Å.", "That near the conduction-band bottom, and at so high a charge, (−1/−4) may not lie in the gap at all, given the error of the correction for the cell's size. At a charge of −4 the defect has more electrons than its kind usually holds. The extra electrons may be trapped on the host's atoms beside it, and no run shows whether they would be lower if trapped far away.", "In the study in r²SCAN, the last electron at a charge of −1 is bound hardly more deeply, if at all, than one that traps itself in the perfect crystal, which gains 0.49 eV with its self-interaction avoided. So it may belong or pass to the host, and that charge may not be stable. HSE06 often makes so wide a gap too narrow, by a few tenths of an eV or, in the widest, by over 2 eV, so levels may lie further from one edge or both than is given, and one just inside the true gap may be missed."]}, "run_times": {"this_property": ["Our DFT code, r²SCAN single point (32 atoms, 24 k-points): 6 s on 16 vCPUs (AMD EPYC).", "Our DFT code, HSE06 single point with band energies (32 atoms, 18 k-points, bands at 1 k-point): 2.8 min on 16 vCPUs (AMD EPYC).", "Our DFT code, r²SCAN single point with band energies (32 atoms, 54 k-points, bands at 4 k-points): 13 s on 16 vCPUs (Intel Xeon).", "Our DFT code, r²SCAN DFPT Γ-point phonons, permittivity and Born charges with their ground state (32 atoms, 24 k-points, further k-points of its own for the field's response): 86 s on 16 vCPUs (AMD EPYC).", "pydefect, finite-size charge corrections, 28 runs: 2 to 4 s each on 4 vCPUs (AMD EPYC), summing to 63 s.", "Its runs, timed or not, include those on the perfect crystal, and the semilocal search for the defect's structures."]}}